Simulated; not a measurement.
{"formula": "EuZr4(PO4)6", "space_group": "R-3", "property": "electric field gradients and quadrupole couplings", "method": {"name": "r²SCAN", "program": "dft", "known_error": "In our tests on 74 crystals, none a known magnet or with a U, 83 quadrupole couplings lay typically 10% from the measured ones, but small ones can be far off, and in four salts with nearly degenerate d orbitals Fe's Mössbauer splittings were mostly 1.6 to 3 times too large."}, "notes": ["The gradients are for atoms at rest. Vzz is the tensor's principal value of largest size. A coupling is the size of eQVzz/h, for the isotope's tabulated quadrupole moment Q (Stone, IAEA, INDC(NDS)-0833, 2021). A site's number counts its element's sites in the structure's order.", "Spin–orbit coupling is left out, which can move the gradients at and beside Eu. In our tests it moved some heavy elements' by next to nothing, and Bi's in Bi₂Se₃ by over half.", "We haven't compared a gradient at Eu with measurement, so the known error doesn't cover it.", "The gradients are those of the magnetic state, whose order, uneven filling of the orbitals or slight distortion can give a site a gradient or an asymmetry that the structure's symmetry forbids. Where it makes a site's atoms differ, the largest is given. An NQR line leaves out the hyperfine field of that order, which would split it.", "The remaining notes are on the crystal's structure and ground state.", "r²SCAN can make the volume of a compound of divalent Eu 5% too small.", "r²SCAN puts europium's filled 4f states too high, so the real gap may be much wider than r²SCAN's.", "r²SCAN can choose the wrong magnetic order, or give one to a crystal that really has none."], "caution": "The crystal's structure or ground state is in some doubt; see the notes after the results.", "structure": {"cell": {"a": 8.743, "c": 23.416}, "sites": [["Eu", "3a", 0, 0, 0], ["Zr", "6c", 0, 0, 0.1493], ["Zr", "6c", 0, 0, 0.3561], ["P", "18f", 0.0082, 0.2904, 0.7476], ["O", "18f", 0.0029, 0.8083, 0.1971], ["O", "18f", -0.0027, 0.8175, 0.9122], ["O", "18f", 0.0573, 0.2203, 0.4031], ["O", "18f", 0.065, 0.2186, 0.6973]], "relaxed_in": "r²SCAN", "starting_structure": "a guess, made by putting other elements into another crystal's structure, and relaxing or resizing it with learned potentials"}, "values": {"sites": {"Eu": {"Vzz_1e21_V_per_m2": -25.3, "asymmetry": 0.0, "isotope": "151Eu", "quadrupole_coupling_size_MHz": 552, "highest_NQR_line_MHz": 166}, "Zr1": {"Vzz_1e21_V_per_m2": -3.86, "asymmetry": 0.0, "isotope": "91Zr", "quadrupole_coupling_size_MHz": 16.4, "highest_NQR_line_MHz": 4.93}, "Zr2": {"Vzz_1e21_V_per_m2": 2.49, "asymmetry": 0.0, "isotope": "91Zr", "quadrupole_coupling_size_MHz": 10.6, "highest_NQR_line_MHz": 3.17}, "P": {"Vzz_1e21_V_per_m2": 0.84, "asymmetry": 0.78}, "O1": {"Vzz_1e21_V_per_m2": 9.16, "asymmetry": 0.07, "Vzz_axis": "towards a neighbouring P", "isotope": "17O", "quadrupole_coupling_size_MHz": 5.67, "highest_NQR_line_MHz": 1.7}, "O2": {"Vzz_1e21_V_per_m2": 9.0, "asymmetry": 0.28, "Vzz_axis": "towards a neighbouring P", "isotope": "17O", "quadrupole_coupling_size_MHz": 5.57, "highest_NQR_line_MHz": 1.64}, "O3": {"Vzz_1e21_V_per_m2": 9.11, "asymmetry": 0.04, "Vzz_axis": "towards a neighbouring P", "isotope": "17O", "quadrupole_coupling_size_MHz": 5.64, "highest_NQR_line_MHz": 1.69}, "O4": {"Vzz_1e21_V_per_m2": 8.97, "asymmetry": 0.18, "Vzz_axis": "towards a neighbouring P", "isotope": "17O", "quadrupole_coupling_size_MHz": 5.55, "highest_NQR_line_MHz": 1.66}}}, "ground_state": {"method": "r²SCAN", "program": "dft", "energy_above_hull_meV_per_atom": 0, "magnetic_order": "ferromagnetic", "kind_of_order_is_decided_in_this_method": false}, "notes_on_the_results": {"notes": ["By Löwdin's projections, O1's p orbital along the axis of Vzz holds 1.54 electrons, and the two across it 1.77 each on average; O2's p orbital along the axis of Vzz holds 1.55 electrons, and the two across it 1.77 each on average; O3's p orbital along the axis of Vzz holds 1.55 electrons, and the two across it 1.77 each on average. These counts move charge from anions to cations, so they compare only between sites with like neighbours, and to about 0.03 electron. In our tests such counts followed large changes of a gradient, but not always those of about 10%.", "The remaining notes are on the crystal's structure and ground state.", "The magnetic order is undecided, since the lowest states are too close to rank with confidence. The spins lie 8.7 Å or more apart and hardly couple, so they would be paramagnetic at all but the lowest temperatures."]}, "run_times": {"this_property": ["r²SCAN single point with electric field gradients, 2 runs (35 atoms, 128 k-points, spin-polarised): 2.5 to 14 min each on 16 vCPUs.", "r²SCAN single point, 2 runs (35 atoms, 128 k-points, spin-polarised): 4.0 to 23 min each on 16 vCPUs (Intel Xeon).", "Together these used 12 vCPU-hours."]}}